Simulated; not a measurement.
{"formula": "ZrRuP", "space_group": "P-62m", "property": "electron–phonon coupling and superconductivity", "method": {"name": "An attempt at harmonic phonons and their coupling to the electrons by linear response in r²SCAN, without spin–orbit coupling, and then at the isotropic Eliashberg equations, with an assumed μ* of 0.13, the conventional value (arXiv:cond-mat/9604124), which we take at the phonons' root mean square energy", "program": "dft"}, "notes": ["The DFT code relaxed the crystal again in r²SCAN, where its volume is the same. Linear response gave its harmonic phonons and their coupling to the electrons, on a mesh that stands for a supercell 11 Å wide. The electrons' smearing of 0.4 eV, with which the phonons were calculated, can hide a weak charge-density wave. For the sums over the Fermi surface, the phonons and their coupling were interpolated onto a much denser mesh.", "The remaining notes are on the crystal's structure and ground state.", "A real form can lie above another if it is made at high pressure or temperature. DFT can also misrank two forms, as r²SCAN puts rutile above anatase, and hcp Co above bcc."], "caution": "Some of these results are doubtful; see the notes after them.", "structure": {"cell": {"a": 6.443, "c": 3.811}, "sites": [["Zr", "3f", 0.4165, 0, 0], ["Ru", "3g", 0.7552, 0, 0.5], ["P", "1a", 0, 0, 0], ["P", "2d", "1/3", "2/3", 0.5]], "relaxed_in": "r²SCAN", "starting_structure": "a calculated one from the Materials Project"}, "values": {"electron_phonon_coupling_lambda": null, "superconducting_temperature_K": null}, "measured": ["The measured superconducting critical temperature is 13.02 K, the onset, at 1% of the transition, by ac magnetic susceptibility, on an arc-melted and annealed polycrystal (Barz et al., Proceedings of the National Academy of Sciences of the United States of America, 1980)."], "ground_state": {"method": "r²SCAN", "program": "dft", "energy_above_hull_meV_per_atom": 17, "magnetic_order": "none"}, "notes_on_the_results": {"notes": ["No value is given. Its Fermi surface has features that are too fine for the mesh. There were 2 runs, in which the phonons' mesh, the k-points and the Fermi surface's mesh stood for supercells of the following widths. At 11, 34 and 91 Å, the Fermi surface wasn't well resolved, and λ was 1.80. At 11, 34 and 137 Å, the same happened. No larger mesh was tried, by our limits on a calculation's memory and time.", "The run's numbers follow all the same. They may be far off.", "Coupling: λ = 1.80, with 0.92 states per eV per atom at r²SCAN's Fermi level. The density of states is averaged over much less than 0.1 eV, and a mean over that range differs from it. The phonons that couple have a logarithmic mean of 15.4 meV and a root mean square of 20.0 meV, so λ⟨ω²⟩ = 716 meV². That product goes inversely as the mass of the atoms that move, so it weighs light atoms most, and compares the strength of scattering only between crystals of like masses. The highest phonon is 46.4 meV.", "Phonons under 14.6 meV give half of λ. By wavevector, the 38% of the zone that couples most strongly gives half. The three lowest of the 27 branches give 44%. By the atoms that move, Zr gives 0.56, Ru gives 0.95 and P gives 0.28.", "Transition: the isotropic Eliashberg equations give 24.1 K with an assumed repulsion of μ* = 0.13 at the phonons' root mean square energy, 26.9 K with 0.10 and 21.5 K with 0.16. McMillan's formula gives 22.0 K, and Allen and Dynes's 25.3 K.", "The anisotropic equations, which let the gap vary over the Fermi surface as it can in a clean crystal, and follow the density of states away from the Fermi level, give 23.8 K. At a quarter of that temperature, the middle 90% of the states at the Fermi level have gaps of 4.28 to 5.54 meV, a spread of 26% of their mean.", "The coupling makes the electrons 1 + λ = 2.80 times as heavy, and with that their heat capacity over the temperature is γ = 18.26 mJ/(mol K²) per formula unit. The bands alone give a plasma energy of E = 3.0 eV and a Fermi speed of v = 0.23 × 10⁶ m/s, in the mean over directions. Without defects, the London penetration depth is then ħc√(1 + λ)/E = 112 nm. Mitrović's fit gives a superconducting gap of Δ = 4.77 meV for the isotropic transition, and so a coherence length of ħv/(πΔ(1 + λ)) = 3.69 nm.", "With an eighth of the points on the mesh for the Fermi surface, λ comes out within 1%, and the transition 0.2 K higher. The density of states on the mesh for the Fermi surface is 16% above the converged one, so λ is probably about as much too high. The figure that is given for the states at the Fermi level is the converged one, and not the mesh's. These numbers are from the run at 11, 34 and 137 Å. At q = (0, 0, 0.5) and q = (0.5, 0, 0.5) in the reciprocal axes of the cell that is given, where a distortion would double the primitive cell, the phonons are merely interpolated, so an instability there could be missed.", "Its λ is over 1.3, and one so large is often overstated. In our test, three compounds with one got about two to four times the λ that measurements give. The Fermi level lies on a narrow peak, where the density of states is 73% above its mean over about 0.2 eV either way. The smeared phonons don't feel that peak, and scattering would wash it out, so λ may be too high.", "The remaining notes are on the crystal's structure and ground state.", "The crystal lies 17 meV per atom above another structure of this formula, one from the Materials Project in space group Pnma."], "on_the_method": {"known_error": "In our tests on 39 superconductors it gave 0.3 to 5.5 times the measured transition temperature, and typically 1.3 times, on 20 its λ was typically 1.5 times the value inferred from experiment, and a few metals that hardly superconduct, or don't, got transitions of up to 12 K. Those runs had passed the checks that this one failed."}}, "run_times": {"this_property": ["r²SCAN single point, 2 runs (9 atoms): 10 s (96 k-points) and 27 s (832 k-points) on 4 vCPUs (Intel Xeon).", "r²SCAN relaxation (9 atoms, 360 k-points, 2 steps): 20 s on 4 vCPUs (Intel Xeon).", "r²SCAN DFPT electron–phonon coupling with its ground state, Boltzmann resistivity and Eliashberg equations, 2 runs (9 atoms, 324 k-points, 12-point q-mesh): 19 min (6,144-point fine k- and q-mesh) and 20 min (20,736-point fine k- and q-mesh) on 60 vCPUs (Intel Xeon).", "Together these used 39 vCPU-hours."]}}